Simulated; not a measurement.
{"formula": "CrNi12Al3", "space_group": "P4/mmm", "property": "magnetic ground state among collinear orders", "method": {"name": "r²SCAN", "program": "dft", "known_error": "On metals of V to Ni other than oxides and halides in our tests, it told rightly whether a magnet has a net moment or is an antiferromagnet in 82 of 96, made strong magnets' net moments 14% too large on average, and gave moments to 13 of 22 that have no magnetic order. Its competing phases and elements may have used any of our builds. Put on one zero, their energies agreed within 0.13 meV per atom in nine of ten, but about one magnetic run in fifty ended in another state."}, "notes": ["The moments are spins alone, and a site's is that within a sphere whose radius is about 0.4 of its atom's shortest bond.", "A label such as Ni1 counts that element's sites, in the structure's order.", "Moments that are too large can reverse the polarisation's sign, as they do in iron.", "r²SCAN puts the magnetic metals Cr, Fe and Co too low in energy beside many of their compounds, so one that has been made can seem unstable, most of all where that element is among its competing phases.", "In our tests r²SCAN made most magnetic metals' net moments too large, a few by over half. A weak moment can be several times too large, and even a large one may not be real."], "caution": "Some of these results are doubtful; see the notes after them.", "structure": {"cell": {"a": 3.523, "c": 14.093}, "sites": [["Cr", "1a", 0, 0, 0], ["Ni", "1c", 0.5, 0.5, 0], ["Ni", "1d", 0.5, 0.5, 0.5], ["Ni", "2h", 0.5, 0.5, 0.2494], ["Ni", "4i", 0, 0.5, 0.124], ["Ni", "4i", 0, 0.5, 0.3749], ["Al", "1b", 0, 0, 0.5], ["Al", "2g", 0, 0, 0.2512]], "relaxed_in": "r²SCAN", "starting_structure": "a calculated one, made by putting other elements into a structure from the Materials Project or the Crystallography Open Database and relaxing it with the learned potential PET-OMat"}, "values": {"magnetic_order": "ferrimagnetic", "kind_of_order_is_decided_in_this_method": true, "net_moment_μB_per_formula_unit": 0.58, "magnetisation_T": 0.038, "site_moments_μB": {"Cr": -2.3, "Ni1": 0.08, "Ni2": 0.37, "Ni3": 0.31, "Ni4": 0.26, "Ni5": 0.34, "Al1": -0.03}, "spin_polarisation_at_fermi_level_percent": -73, "list_of_orders": [{"order": "parallel spins on Cr with Ni2, Ni3, Ni4 and Ni5 opposed", "energy_meV_per_magnetic_atom": -69}, {"order": "spins opposed in none of the Cr–Cr pairs at 3.53 Å, none at 4.99 Å and all at 14.06 Å", "energy_meV_per_magnetic_atom": -32}, {"order": "parallel spins", "energy_meV_per_magnetic_atom": 0}, {"order": "spins opposed in half of the Cr–Cr pairs at 3.53 Å, half at 4.99 Å and all at 14.06 Å", "energy_meV_per_magnetic_atom": 22}, {"order": "spins opposed in all of the Cr–Cr pairs at 3.53 Å, none at 4.99 Å and all at 14.06 Å", "energy_meV_per_magnetic_atom": 29}]}, "ground_state": {"method": "r²SCAN", "program": "dft", "energy_above_hull_meV_per_atom": 2}, "notes_on_the_results": {"notes": ["By their coarse meshes of k-points, the list's energies can be several meV off.", "The polarisation is averaged over about 0.1 eV, and is negative since it favours the minority spin.", "This is the lowest state found from 13 collinear starts. The list's distances and energies, per Cr, are from rougher runs with fewer k-points, on the structure relaxed from parallel spins. With the two compared states relaxed and with the full k-points, the best other state whose large spins aren't parallel lies 36 meV per Cr higher. The list leaves out further states, from +32 up."]}}